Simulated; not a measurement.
{"material": "amorphous SiO₂/largely crystalline HfO₂ with an oxide layer of 75% P and 25% Dy", "family": "dipole layers between amorphous silica and largely crystalline hafnia", "design": {"dopant": "Dy", "codopant": "P", "share": 75}, "added_cations_1e14_per_cm2": {"Dy": 1.81, "P": 5.44}, "method": "Learned potentials made this structure. NEP89 quenched the two films, and PET-MAD relaxed them, and then, with every mass set to 25 u, melted the middle of the stack at 5000 K, held it at 3200 K for 4.5 ps, cooled it to 1400 K in 9 ps and then to 100 K, and relaxed it. r²SCAN in our DFT code at 500 eV (PAW, Γ point, dipole correction) then relaxed it for up to 12 steps, towards 0.12 eV/Å. Atoms tagged 0 stayed where the potentials put them, and those tagged 2 moved as one body. The undoped stacks' and crystalline oxides' values were calculated beforehand in our DFT code, with the same PAW files. A threshold shift is the vacuum step of a blank, which is the same stack with a layer of HfO₂, less this stack's. The learned potential is poor for open 4f shells, so it melted Y in place of Dy, and only the DFT relaxation tells the two apart. There Dy is trivalent, with its 4f electrons held in the core, so their levels are left out of the gap. In trials with P alone, no chain of bonds joined the silica to the hafnia in 3 of 16 cells. The shift of such a cell is that of two separate faces with the oxide between them, and not of a bonded gate stack.", "check_against_measurements": "This method missed its check: for six elements, differences between mean shifts were 0.32 V off, where 0.25 was allowed and predicting no change gives 0.44. That supports a large change's direction, and not its size. The other quantities are unchecked. Measured with Dy alone, in other stacks: about −0.25 V from a 1 nm cap, of which an unknown share reached the interface (Van Elshocht et al., Journal of Vacuum Science and Technology B 27, 209, 2009). No measured shift was compared for P.", "limits": "There is no silicon channel, gate metal or fixed charge, and the layer was put at the interface by hand. The potentials have no explicit long-range electrostatics. PET-MAD's energies favour large dipoles more than r²SCAN's do, so it probably exaggerates differences between layers. The slab's free faces can set its gap. The melt's height is fixed by an assumed volume for each oxide, which the added thickness mostly repeats.", "note": "This is one small glass. Its step scatters from glass to glass by 0.6 to 1.2 V, depending on the layer, so only the mean of many is a prediction. A state's shares are as our DFT code divides it among the atoms, and another division would give other shares.", "caution": "Some of these results are doubtful; see the notes after them.", "zero_of_the_shifts": "The blank only adds HfO₂ to HfO₂, which should shift nothing, yet its vacuum step lies 0.26 ± 0.05 V from that of the stack with no layer, for an unknown cause. So the zero of these shifts is unsure by about that much, and those from the blank were mostly more negative than the measured ones.", "threshold_shift_of_all_cells_V": {"mean": -0.463, "standard_error": 0.103, "cells": 126, "mean_from_the_stack_with_no_layer": -0.189}, "r2SCAN": {"vacuum_step_hafnia_less_silica_eV": 1.199, "slab_gap_eV": 3.18, "highest_filled_state_shares": {"Si": 0.0, "O": 0.95, "Hf": 0.05, "P": 0.0, "Dy": 0.0}, "lowest_empty_state_shares": {"Si": 0.27, "O": 0.72, "Hf": 0.0, "P": 0.01, "Dy": 0.0}, "threshold_shift_V": -2.161, "largest_force_left_eV_per_angstrom": 0.889, "dopants": {"Dy": {"effective_coordination_number": 5.33, "oxygen_bond_angstrom": 2.292, "share_of_its_oxygens_on_Si": 0.09, "share_of_its_oxygens_on_Hf": 0.55}, "P": {"effective_coordination_number": 3.91, "oxygen_bond_angstrom": 1.543, "share_of_its_oxygens_on_Si": 0.25, "share_of_its_oxygens_on_Hf": 0.58}}, "Si_O_Si_bridges": 44, "oxygens_on_one_Si": 8, "O_O_bonds": 0}, "structure_from_the_learned_potentials": {"cell_angstrom": [10.5, 10.5, 30.0], "elements": "Si O Si O O Si Si O Si O O O O Si O Si O O O O Si O Si O O Si Si Si O O O O Si O O Si O O O Si O O O Si O Si O O O O O O O Si Si O O O O O O O Si Si Si O Si O O Si O O Hf Hf Hf Hf Hf O O O Hf Hf O Hf Hf O O O O O O Hf O O O O O O Hf Hf O Hf O O O O O O Hf O O O Hf O Hf O Hf Hf O O O O O Hf O Hf O O O O O Hf Hf O Hf Hf O O O O O O O O P P Dy O O O P O P O O P O O Dy O O O O O P O O O O O", "tags": "11110010100100000000010111100001010100101010001010110011000111111111001122212222211122112112121211111212111212122212112122121212122112212111212211111111111111111111111111", "positions_angstrom": [[7.143, 4.781, 9.128], [4.729, 1.641, 12.587], [0.812, 1.684, 11.539], [2.265, 1.005, 11.961], [0.617, 8.298, 5.823], [5.634, 7.336, 8.503], [5.833, 4.635, 11.666], [6.863, 6.361, 8.953], [9.57, 8.513, 11.454], [8.092, 10.269, 7.899], [0.619, 5.64, 5.958], [4.861, 7.984, 9.742], [3.835, 1.949, 5.332], [0.667, 4.243, 6.788], [4.625, 6.351, 7.677], [8.202, 0.136, 6.304], [4.425, 3.103, 7.574], [7.179, 9.641, 5.493], [0.771, 4.534, 8.387], [8.822, 2.155, 8.533], [4.677, 1.736, 8.412], [5.968, 4.162, 10.1], [8.435, 2.931, 7.166], [2.427, 9.313, 9.795], [8.228, 3.711, 14.386], [3.123, 5.986, 11.464], [3.805, 1.024, 11.415], [1.352, 7.004, 6.419], [7.817, 1.752, 6.182], [5.42, 7.312, 5.331], [9.778, 3.491, 6.466], [10.356, 9.196, 10.265], [3.579, 0.453, 5.975], [5.059, 10.493, 14.661], [2.006, 3.444, 6.356], [3.718, 8.739, 10.594], [9.753, 10.49, 5.824], [1.272, 7.04, 8.052], [3.27, 7.574, 11.647], [5.799, 8.831, 5.897], [4.375, 9.994, 11.328], [2.869, 7.014, 5.87], [0.8, 3.177, 12.048], [7.788, 0.97, 8.947], [6.238, 1.427, 8.736], [0.658, 9.84, 6.32], [8.461, 4.789, 10.108], [2.009, 0.063, 5.766], [8.608, 7.38, 10.86], [0.725, 9.852, 7.929], [8.0, 0.656, 10.519], [8.708, 9.441, 12.382], [3.978, 0.544, 7.553], [3.627, 3.347, 6.178], [8.336, 5.875, 11.304], [0.753, 1.072, 9.995], [5.976, 8.555, 7.49], [4.214, 4.76, 5.579], [7.401, 4.099, 7.689], [1.752, 5.69, 12.402], [6.862, 5.877, 11.921], [3.965, 1.729, 9.929], [5.747, 1.136, 13.761], [1.361, 5.833, 9.12], [8.415, 0.498, 12.087], [4.315, 5.072, 11.975], [0.994, 10.035, 9.489], [0.371, 6.213, 10.378], [4.566, 9.791, 5.414], [4.319, 6.324, 6.075], [9.889, 1.195, 12.36], [2.759, 5.626, 9.913], [6.924, 4.43, 23.137], [9.512, 2.677, 24.236], [4.262, 9.679, 24.228], [2.78, 4.676, 19.208], [9.514, 9.676, 24.233], [8.365, 0.93, 24.661], [5.515, 6.178, 22.652], [2.794, 6.179, 22.848], [1.678, 4.43, 23.14], [5.334, 6.114, 20.504], [4.24, 5.87, 18.59], [2.51, 0.893, 19.146], [9.511, 6.176, 24.235], [5.556, 4.432, 24.612], [1.391, 8.084, 21.065], [3.266, 9.339, 19.317], [0.305, 7.932, 24.602], [6.355, 2.431, 18.916], [1.978, 4.507, 17.36], [1.678, 7.93, 23.132], [9.424, 7.928, 20.976], [8.364, 4.43, 24.664], [0.873, 1.826, 18.309], [0.305, 4.425, 24.61], [6.037, 4.13, 17.226], [1.395, 0.682, 20.861], [7.326, 0.566, 18.95], [7.995, 7.891, 19.505], [9.214, 6.153, 19.299], [6.927, 7.925, 23.133], [6.141, 0.662, 17.088], [2.791, 2.682, 22.852], [6.733, 0.986, 20.939], [8.175, 8.457, 17.508], [9.637, 5.475, 12.368], [0.267, 2.672, 22.654], [5.247, 2.632, 20.602], [8.046, 6.176, 22.842], [6.137, 9.412, 19.045], [5.512, 2.688, 22.652], [6.928, 0.93, 23.134], [2.791, 9.68, 22.84], [5.414, 5.954, 16.868], [5.554, 0.931, 24.6], [4.987, 2.379, 17.244], [0.099, 9.622, 20.588], [8.365, 7.922, 24.661], [4.136, 7.621, 20.858], [8.04, 2.681, 22.847], [3.115, 7.933, 24.659], [4.127, 0.881, 20.5], [4.262, 2.681, 24.238], [3.648, 2.786, 18.873], [1.676, 0.929, 23.134], [3.59, 0.7, 17.338], [3.114, 0.928, 24.659], [6.657, 7.882, 21.052], [0.264, 9.681, 22.648], [5.555, 7.93, 24.605], [4.945, 9.38, 20.654], [4.779, 9.799, 16.523], [3.114, 4.433, 24.669], [4.263, 6.18, 24.238], [0.302, 6.474, 20.501], [5.514, 9.675, 22.645], [5.888, 8.028, 16.445], [4.155, 4.41, 20.758], [1.421, 4.79, 20.678], [0.27, 6.175, 22.655], [1.801, 7.052, 18.822], [0.305, 0.925, 24.608], [8.038, 9.677, 22.851], [2.288, 8.464, 18.419], [7.558, 7.8, 16.26], [7.79, 4.521, 18.732], [8.792, 9.909, 19.722], [1.617, 4.392, 14.896], [6.426, 3.545, 12.69], [6.724, 3.785, 14.257], [7.983, 8.34, 14.958], [10.088, 2.228, 17.54], [7.53, 6.262, 16.46], [3.586, 3.195, 15.97], [0.42, 6.236, 11.924], [3.025, 8.5, 17.069], [7.218, 0.889, 13.082], [10.399, 3.264, 14.185], [10.375, 2.178, 16.022], [6.059, 2.424, 14.809], [3.616, 5.68, 15.86], [6.592, 6.417, 18.88], [5.98, 4.984, 14.71], [2.684, 4.454, 15.992], [1.07, 9.454, 18.602], [8.919, 1.281, 17.871], [9.634, 3.622, 17.978], [0.237, 7.696, 12.359], [6.743, 4.383, 20.858]]}, "structure_after_r2SCAN": {"cell_angstrom": [10.5, 10.5, 30.0], "elements": "Si O Si O O Si Si O Si O O O O Si O Si O O O O Si O Si O O Si Si Si O O O O Si O O Si O O O Si O O O Si O Si O O O O O O O Si Si O O O O O O O Si Si Si O Si O O Si O O Hf Hf Hf Hf Hf O O O Hf Hf O Hf Hf O O O O O O Hf O O O O O O Hf Hf O Hf O O O O O O Hf O O O Hf O Hf O Hf Hf O O O O O Hf O Hf O O O O O Hf Hf O Hf Hf O O O O O O O O P P Dy O O O P O P O O P O O Dy O O O O O P O O O O O", "tags": "11110010100100000000010111100001010100101010001010110011000111111111001122212222211122112112121211111212111212122212112122121212122112212111212211111111111111111111111111", "positions_angstrom": [[7.154, 4.79, 9.129], [4.768, 1.611, 12.517], [0.871, 1.752, 11.41], [2.273, 1.032, 11.908], [0.617, 8.298, 5.823], [5.634, 7.336, 8.503], [5.83, 4.6, 11.593], [6.863, 6.361, 8.953], [9.628, 8.504, 11.52], [8.092, 10.269, 7.899], [0.619, 5.64, 5.958], [4.867, 7.983, 9.732], [3.835, 1.949, 5.332], [0.667, 4.243, 6.788], [4.625, 6.351, 7.677], [8.202, 0.136, 6.304], [4.425, 3.103, 7.574], [7.179, 9.641, 5.493], [0.771, 4.534, 8.387], [8.822, 2.155, 8.533], [4.677, 1.736, 8.412], [5.936, 4.165, 10.013], [8.435, 2.931, 7.166], [2.421, 9.244, 9.787], [8.34, 3.53, 14.166], [3.129, 5.937, 11.466], [3.808, 1.016, 11.381], [1.352, 7.004, 6.419], [7.817, 1.752, 6.182], [5.42, 7.312, 5.331], [9.778, 3.491, 6.466], [10.371, 9.163, 10.276], [3.579, 0.453, 5.975], [5.329, 10.278, 14.428], [2.006, 3.444, 6.356], [3.715, 8.7, 10.602], [9.753, 10.49, 5.824], [1.272, 7.04, 8.052], [3.315, 7.523, 11.648], [5.799, 8.831, 5.897], [4.357, 9.982, 11.288], [2.869, 7.014, 5.87], [0.867, 3.268, 11.811], [7.788, 0.97, 8.947], [6.238, 1.427, 8.736], [0.658, 9.84, 6.32], [8.456, 4.823, 10.119], [2.009, 0.063, 5.766], [8.605, 7.413, 10.945], [0.725, 9.852, 7.929], [8.076, 0.575, 10.464], [8.894, 9.526, 12.446], [3.978, 0.544, 7.553], [3.627, 3.347, 6.178], [8.324, 5.894, 11.347], [0.804, 1.054, 9.91], [5.976, 8.555, 7.49], [4.214, 4.76, 5.579], [7.401, 4.099, 7.689], [1.759, 5.665, 12.382], [6.809, 5.876, 11.851], [3.96, 1.733, 9.901], [5.84, 1.017, 13.592], [1.356, 5.832, 9.129], [8.545, 0.528, 12.02], [4.306, 4.98, 11.933], [1.002, 9.993, 9.493], [0.366, 6.214, 10.367], [4.566, 9.791, 5.414], [4.319, 6.324, 6.075], [9.962, 1.31, 12.244], [2.76, 5.624, 9.9], [7.342, 4.27, 22.549], [9.93, 2.517, 23.648], [4.679, 9.519, 23.641], [3.183, 4.52, 18.755], [9.932, 9.516, 23.645], [8.783, 0.77, 24.073], [5.933, 6.018, 22.065], [3.212, 6.019, 22.26], [2.096, 4.27, 22.552], [5.788, 5.951, 19.941], [4.63, 5.711, 18.099], [2.92, 0.79, 18.644], [9.929, 6.016, 23.647], [5.973, 4.272, 24.024], [1.765, 7.936, 20.484], [3.589, 9.213, 18.909], [0.723, 7.772, 24.014], [6.703, 2.291, 18.388], [2.294, 4.385, 16.97], [2.096, 7.77, 22.544], [9.817, 7.753, 20.348], [8.782, 4.27, 24.076], [1.302, 1.83, 17.728], [0.722, 4.265, 24.022], [6.354, 3.974, 16.719], [1.728, 0.541, 20.261], [7.724, 0.45, 18.416], [8.45, 7.651, 18.845], [9.634, 5.896, 18.722], [7.345, 7.765, 22.546], [6.705, 0.582, 16.543], [3.209, 2.522, 22.264], [7.114, 0.729, 20.343], [8.679, 8.104, 16.789], [9.649, 5.459, 12.352], [0.684, 2.512, 22.066], [5.61, 2.525, 20.057], [8.463, 6.016, 22.254], [6.382, 9.278, 18.275], [5.93, 2.528, 22.065], [7.346, 0.77, 22.546], [3.209, 9.52, 22.253], [5.724, 5.789, 16.378], [5.972, 0.771, 24.013], [5.368, 2.19, 16.744], [0.475, 9.45, 20.005], [8.783, 7.762, 24.073], [4.58, 7.467, 20.305], [8.458, 2.521, 22.259], [3.532, 7.773, 24.071], [4.511, 0.742, 19.994], [4.68, 2.521, 23.65], [4.02, 2.649, 18.397], [2.093, 0.769, 22.546], [4.133, 0.477, 16.965], [3.532, 0.768, 24.072], [7.095, 7.785, 20.39], [0.681, 9.521, 22.06], [5.973, 7.77, 24.017], [5.354, 9.228, 20.091], [5.4, 9.522, 16.356], [3.532, 4.273, 24.081], [4.681, 6.02, 23.65], [0.706, 6.29, 19.952], [5.932, 9.515, 22.058], [6.435, 7.707, 15.738], [4.554, 4.286, 20.277], [1.786, 4.599, 20.169], [0.688, 6.015, 22.067], [2.206, 6.871, 18.324], [0.723, 0.765, 24.02], [8.455, 9.517, 22.264], [2.717, 8.287, 17.963], [8.066, 7.317, 15.622], [8.249, 4.314, 17.992], [9.185, 9.667, 18.976], [1.876, 4.178, 14.543], [6.561, 3.434, 12.434], [6.862, 3.66, 13.993], [8.576, 7.56, 14.266], [10.526, 2.132, 16.92], [7.962, 5.823, 16.006], [3.839, 3.003, 15.587], [0.429, 6.211, 11.916], [3.614, 8.256, 16.707], [7.305, 0.908, 12.919], [10.534, 3.199, 14.082], [10.673, 1.569, 15.472], [6.148, 2.352, 14.585], [3.887, 5.498, 15.415], [7.015, 6.223, 18.282], [6.142, 4.916, 14.323], [2.971, 4.274, 15.6], [1.471, 9.253, 17.998], [9.304, 1.54, 17.706], [10.119, 3.632, 16.742], [0.305, 7.669, 12.36], [7.141, 4.222, 20.264]]}, "notes_on_the_results": {"known_limit": "Where our DFT code holds a lanthanide's 4f shell in the core, it uses pslibrary's PAW files with an added f projector. That projector was set by agreement with VASP, so a repeat in VASP isn't wholly independent. "}, "run_times": ["melt and quench of 2 cells with the learned potential PET-MAD, 64 runs (170 atoms): 3,767 to 6,128 s each on 4 vCPUs (AMD EPYC).", "r²SCAN relaxation in our DFT code, 128 runs (170 atoms): 126 to 942 s each on 16 vCPUs (AMD EPYC, Intel Xeon).", "HSE06 single point in our DFT code, 4 runs (170 atoms): 458 to 932 s each on 16 vCPUs (AMD EPYC, Intel Xeon)."]}